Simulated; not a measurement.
{"formula": "Zn2GaTaN4", "space_group": "Pmn2_1", "property": "band gap under pressure", "method": {"name": "r²SCAN, from cells of slightly less and more volume with the shape and atoms relaxed, at 0 K", "program": "dft", "known_error": "In our tests of r²SCAN on nine mostly stiff crystals without moments, the gap's dE/d ln V was on average 1.0 eV from the measured one and its dE/dP 7 meV per GPa, though a soft crystal's error per GPa can be many times that."}, "notes": ["The slopes leave out spin–orbit coupling, which can change them.", "The remaining notes are on the crystal's structure and ground state.", "The gap in r²SCAN is typically 20 to 30% too narrow, by our tests."], "structure": {"cell": {"a": 6.546, "b": 5.661, "c": 5.277}, "sites": [["Zn", "4b", 0.2498, 0.1685, 0], ["Ga", "2a", 0, 0.6732, -0.0002], ["Ta", "2a", 0, 0.3335, 0.5006], ["N", "2a", 0, 0.3498, 0.134], ["N", "2a", 0, 0.6536, 0.6306], ["N", "4b", 0.2503, 0.1735, 0.6117]], "relaxed_in": "r²SCAN", "starting_structure": "a calculated one from the Alexandria database"}, "values": {"gap_slope_with_pressure_meV_per_GPa": 28.6, "gap_slope_with_log_volume_eV": -4.93, "least_direct_gap_slope_with_log_volume_eV": -5.7, "hydrostatic_bulk_modulus_GPa": 172}, "ground_state": {"method": "r²SCAN", "program": "dft", "energy_above_hull_meV_per_atom": 2, "band_gap_eV": 3.0, "band_gap_with_spin_orbit_eV": 3.0, "magnetic_order": "none"}, "notes_on_the_results": {"notes": ["With 2% less and more volume (steps of 0.02 in ln V), and the shape and atoms relaxed, the pressure changes by +3.60 and −3.29 GPa, which is a bulk modulus of 172 GPa. Each 1% of volume changes a by 0.30%, b by 0.36% and c by 0.35%.", "The r²SCAN gap changes by +99 meV when squeezed and by −99 meV when stretched, so dE/d ln V is −4.93 eV and dE/dP is 28.6 meV per GPa.", "The least direct gap changes by +114 meV when squeezed and by −114 meV when stretched, so its dE/d ln V is −5.70 eV and its dE/dP is 33.1 meV per GPa."]}, "run_times": {"this_property": ["r²SCAN relaxation in a fixed cell, 6 runs (16 atoms, 200 k-points): from 15 s (3 steps) to 24 s (4 steps) on 16 vCPUs (AMD EPYC), summing to 2.1 min.", "r²SCAN single point with band energies, 3 runs (16 atoms, 48 k-points, bands at 43 k-points): 18 to 21 s each on 4 vCPUs (AMD EPYC), summing to 57 s.", "Together these used 37 vCPU-minutes."]}}